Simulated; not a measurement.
{"formula": "CrSe2", "space_group": "P-3m1", "property": "band gap", "method": {"name": "HSE06, without phonons or spin–orbit coupling", "program": "dft", "known_error": "In our tests HSE06 left no gap in two magnets that are measured to have one of about 1 eV or more."}, "notes": ["The calculation keeps the crystal's symmetry, so it could miss a gap that needs orbitals or charges to order, or atoms to pair.", "The remaining notes are on the crystal's structure and ground state.", "Without a U, r²SCAN+rVV10 can turn an insulating sulfide or selenide with moments into a metal, as r²SCAN did GaV₄S₈ in our tests, though most such metals had no gap in HSE06 either.", "r²SCAN+rVV10 can give a metal moments that are too large, or that the real one lacks, and can choose the wrong order.", "r²SCAN's large moments on Cr made several metals' volumes over 5% too large in our tests."], "caution": "The crystal's structure or ground state is in some doubt; see the notes after the results.", "values": {"band_gap_eV": 0.0}, "measured": ["Measured on CrSe2 (1H (trigonal prismatic) monolayer, P63/mmc): band gap 0.75 eV (monolayer, film, nanostructure, scanning tunneling spectroscopy)."], "structure": {"cell": {"a": 3.515, "c": 5.678}, "sites": [["Cr", "1a", 0, 0, 0], ["Se", "2d", "1/3", "2/3", 0.2527]], "relaxed_in": "r²SCAN+rVV10", "starting_structure": "a calculated one from the Open Quantum Materials Database"}, "ground_state": {"method": "r²SCAN+rVV10", "program": "dft", "energy_above_hull_meV_per_atom": 43, "band_gap_eV": 0.0, "magnetic_order": "ferromagnetic"}, "notes_on_the_results": {"notes": ["Neither spin has a gap at the Fermi level in HSE06.", "The remaining notes are on the crystal's structure and ground state.", "The crystal's relaxation moved far from the starting structure.", "The crystal's relaxation began in space group C2/m with 3 atoms in the primitive cell, and ended within 0.03 Å of the higher symmetry of space group P-3m1."]}, "run_times": {"this_property": ["HSE06 single point with band energies, 2 runs (3 atoms, 256 k-points, bands at 6 k-points, spin-polarised): 15 to 31 s each on 16 vCPUs.", "PBEsol+U single point, 6 runs (3 atoms, 48 k-points, spin-polarised): 4 to 6 s each on 4 vCPUs (Intel Xeon), summing to 28 s.", "PBEsol+U search for the lowest filling of the orbitals (3 atoms, 48 k-points, spin-polarised, light settings): 3 s on 4 vCPUs (Intel Xeon).", "Together these used 14 vCPU-minutes."]}}